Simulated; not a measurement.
{"formula": "ErPtSn", "space_group": "P-62m", "property": "electric field gradients and quadrupole couplings", "method": {"name": "r²SCAN", "program": "our DFT code", "known_error": "These runs use's own PAW data, which differ from the ground state's."}, "notes": ["The gradients are for atoms at rest. Vzz is the tensor's principal value of largest size. A site's number counts its element's sites in the structure's order.", "Spin–orbit coupling is left out, which can move the gradients at and beside Pt and Sn. In our tests it moved some heavy elements' by next to nothing, and Bi's in Bi₂Se₃ by over half.", "In our tests on five metals of lanthanides with 4f in the core, each relaxed in both codes, our DFT code's and VASP's gradients at atoms other than the lanthanide and Pt differed by up to a quarter, and small ones and their asymmetries by more.", "The remaining notes are on the crystal's structure and ground state.", "Er is calculated as trivalent, with its 4f electrons held in the core, so their moment and levels are left out. Its PAW file is pslibrary's, regenerated with an added f projector that was set by agreement with VASP.", "The ground state's values with spin–orbit coupling are our DFT code's without it, plus the changes that VASP finds in r²SCAN, since our DFT code can't add it with our PAW files that hold 4f electrons in the core."], "caution": "Some of these results are doubtful; see the notes after them.", "values": {"sites": {"Er": {"Vzz_1e21_V_per_m2": null}, "Pt1": {"Vzz_1e21_V_per_m2": 3.9, "asymmetry": 0.0, "Vzz_axis": "along c"}, "Pt2": {"Vzz_1e21_V_per_m2": 28.1, "asymmetry": 0.0, "Vzz_axis": "along c"}, "Sn": {"Vzz_1e21_V_per_m2": 7.59, "asymmetry": 0.65}}}, "structure": {"cell": {"a": 7.437, "c": 3.973}, "sites": [["Er", "3f", 0.4046, 0, 0], ["Pt", "1a", 0, 0, 0], ["Pt", "2d", "1/3", "2/3", 0.5], ["Sn", "3g", 0.74, 0, 0.5]], "relaxed_in": "r²SCAN", "starting_structure": "a calculated one from the Materials Project"}, "ground_state": {"method": "r²SCAN", "program": "our DFT code", "energy_above_hull_meV_per_atom": 0, "magnetic_order_without_4f_moments": "none"}, "notes_on_the_results": {"notes": ["In 10²¹ V/m², Vzz comes out as +7.71 (asymmetry 0.84) at Er. That isn't given as a value, since the 4f electrons are frozen as a round shell, which leaves out their own gradient.", "By Löwdin's projections in our DFT code, Pt1's d orbitals hold 8.96 electrons, and dxy + dx²−y² − (dxz + dyz)/2 − dz² is +0.07, with z along the axis of Vzz; Pt2's d orbitals hold 9.03 electrons, and dxy + dx²−y² − (dxz + dyz)/2 − dz² is −0.01, with z along the axis of Vzz. These counts move charge from anions to cations, so they compare only between sites with like neighbours, and to about 0.03 electron. A positive imbalance makes Vzz more positive, but uneven p orbitals, which aren't counted, often outweigh it.", "The gradient at Pt1 and Pt2 is what is left of large parts that cancel.", "At Sn, a coarser mesh of k-points may change the gradient by up to a quarter, or by 0.04 × 10²¹ V/m² where it is small.", "We haven't compared a gradient at Pt1 and Pt2 with measurement, so the known error doesn't cover it.", "Where the asymmetry is near 1, Vzz's sign and axis say little.", "The remaining notes are on the crystal's structure and ground state.", "Learned potentials relaxed some other structures of this formula and put them higher, and DFT didn't calculate them, so one may still be lower."]}, "run_times": {"this_property": ["Our DFT code, r²SCAN single point with electric field gradients (9 atoms, 2,541 k-points): 64 s on 4 vCPUs (Intel Xeon).", "Our DFT code, r²SCAN single point with electric field gradients on a coarser k-mesh as a check (9 atoms, 1,296 k-points): 1.9 min on 4 vCPUs (Intel Xeon).", "Our DFT code, r²SCAN single point (9 atoms, 637 k-points): 42 s on 4 vCPUs (AMD EPYC).", "Together these used 15 vCPU-minutes."]}}